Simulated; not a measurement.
{"material": "amorphous Al₅₉Y₂₉Hf₁₂ oxide", "nominal_atomic_percent": {"Al": 23.05, "Hf": 4.69, "O": 60.94, "Y": 11.33}, "how_its_cells_were_made": "The learned potential PET-MAD-S 1.6 cooled 6 melts of about 100 atoms (starting temperature 3600 to 4100 K) at 78 to 90 K/ps, with its pressure corrected to DFT's, to 45% of their starting temperature, and then to 300 K in a few ps. VASP, in r²SCAN+rVV10 without spin, then relaxed each glass's atoms and volume at 0 K. Springs kept the hot anions from pairing. So fast a quench leaves more disorder than a real glass has, and the composition may really crystallise or unmix.", "cell": "Number 5 of 6. One cell's values scatter about the glass's.", "atoms_in_the_cell": {"Al": 23, "Hf": 5, "O": 61, "Y": 11}, "structure": {"method": "A learned potential's quench, last relaxed in r²SCAN+rVV10 by our DFT code.", "cubic_cell_side_angstrom": 10.666, "positions_angstrom": {"Al": [[1.88, 6.12, 4.88], [7.47, 2.47, 5.63], [7.42, 7.29, 6.03], [6.57, 0.55, 7.62], [0.18, 8.04, 1.85], [4.48, 0.76, 9.4], [4.82, 2.36, 2.15], [0.85, 9.47, 8.2], [5.56, 5.42, 2.18], [5.73, 5.08, 5.32], [10.33, 6.98, 6.93], [6.95, 0.26, 0.45], [6.05, 6.26, 8.38], [8.64, 5.32, 5.01], [1.33, 1.03, 9.87], [6.39, 2.89, 9.23], [10.21, 5.07, 2.6], [2.3, 5.96, 1.64], [0.89, 6.9, 9.92], [3.34, 1.21, 4.19], [3.1, 10.25, 1.32], [3.13, 3.6, 6.42], [3.12, 0.51, 7.14]], "Hf": [[6.45, 0.38, 3.77], [8.07, 2.66, 1.8], [1.67, 2.52, 1.78], [9.99, 0.09, 2.54], [0.89, 4.11, 8.78]], "O": [[9.59, 4.19, 8.97], [1.05, 2.71, 10.31], [4.09, 5.94, 1.23], [3.64, 8.7, 1.9], [7.33, 8.93, 6.23], [3.5, 1.0, 2.26], [6.78, 0.75, 5.76], [6.34, 0.73, 9.54], [8.23, 10.65, 8.07], [7.3, 4.21, 5.32], [6.02, 9.13, 3.33], [0.82, 9.34, 2.83], [4.98, 1.88, 3.94], [4.53, 6.77, 9.12], [8.92, 4.47, 1.58], [9.96, 4.49, 4.27], [7.72, 2.93, 10.39], [3.38, 10.13, 4.59], [6.16, 1.16, 1.74], [6.01, 6.37, 6.6], [7.31, 7.2, 9.08], [0.72, 6.1, 8.03], [6.07, 3.74, 1.97], [9.89, 6.79, 2.6], [4.71, 2.52, 9.65], [6.99, 2.39, 7.63], [7.76, 6.71, 4.37], [6.97, 9.18, 0.46], [2.91, 4.37, 8.04], [8.57, 0.78, 1.01], [1.89, 4.5, 5.53], [0.61, 2.65, 7.49], [1.14, 4.58, 2.02], [9.56, 9.08, 1.22], [6.19, 4.7, 9.18], [10.12, 8.67, 7.43], [0.03, 0.27, 4.69], [1.9, 9.95, 6.92], [2.34, 6.62, 3.29], [1.94, 2.21, 3.73], [2.73, 0.93, 8.84], [8.4, 10.09, 3.59], [1.42, 7.35, 0.9], [3.08, 7.25, 5.69], [9.81, 7.0, 10.08], [1.74, 8.22, 9.04], [7.74, 2.07, 3.75], [1.92, 5.42, 10.2], [0.06, 0.1, 9.1], [9.09, 2.0, 6.18], [6.64, 6.56, 1.35], [8.81, 6.21, 6.58], [2.94, 1.84, 6.02], [4.18, 10.15, 10.57], [1.54, 0.44, 0.85], [4.72, 3.97, 6.05], [5.21, 5.87, 3.84], [0.51, 7.13, 5.41], [10.27, 2.12, 2.37], [3.49, 3.33, 1.35], [4.8, 0.21, 7.65]], "Y": [[8.9, 10.31, 5.95], [0.36, 2.6, 5.21], [5.04, 8.03, 0.31], [8.67, 8.84, 9.6], [8.26, 5.34, 10.27], [4.22, 8.0, 3.85], [2.88, 6.73, 7.74], [3.97, 4.49, 10.1], [1.41, 9.21, 4.9], [9.23, 2.02, 8.43], [7.85, 8.04, 2.52]]}}, "density": {"method": "The volume that VASP's r²SCAN+rVV10 gave after the learned potential's quench.", "known_error": "It was 4% from the measured density (root mean square) in 45 oxide glasses and dense films.", "g_per_cm3": 4.74}, "thermal_conductivity": {"method": "Calculated by the harmonic theory of Allen and Feldman, in r²SCAN+rVV10 without spin, by our plane-wave PAW DFT code. That relaxed the cell's atoms again at its volume, to 0.003 eV/Å, and found its force constants by perturbation theory, at 500 eV and Γ. They were interpolated to 4×4×4 wavevectors, with the long-ranged forces of the Born charges. A mode's diffusivity sums its couplings to the others by the heat flux, and we gave that sum's delta function a Gaussian's standard deviation of 1.3 meV, which is four spacings of the lower half of the modes. The modes have Bose–Einstein statistics, and the structure is frozen at every temperature. Anharmonicity, the long free paths of sound waves, any electrons' heat and a film's interfaces are left out.", "known_error": "It usually reads low, and it failed its check on films. For about 55 bulk oxide glasses at room temperature, it gave a median 0.8 of the measured value, and 0.65 to 1.1 for eight in ten. About a quarter of those were measured as diffusivities, which we multiplied by our own heat capacities. For 19 oxide and nitride films the median was 0.8 too, but that range was 0.5 to 1.6, and it predicted the changes between one laboratory's films no better than assuming none. In–Zn and In–Ga–Zn oxides read 0.45 to 0.75, and no oxide of Hf or Zr could be checked. Other temperatures are nearly unchecked, and the cold values can be much lower still, as Si₃N₄'s was at 100 K.", "at_300_k_w_per_m_k": 0.989, "along_x_y_and_z_at_300_k_w_per_m_k": [0.966, 0.987, 1.01], "by_temperature_w_per_m_k": {"100 K": 0.442, "150 K": 0.647, "200 K": 0.799, "250 K": 0.909, "300 K": 0.989, "400 K": 1.09, "500 K": 1.15, "600 K": 1.18}}, "dielectric_response": {"method": "Perturbation theory in r²SCAN+rVV10 by our DFT code, on a shifted 2×2×2 mesh, with the ions' part from the harmonic modes at Γ. One soft mode can dominate that part in a cell.", "known_error": "These weren't themselves checked against measurements. In 356 oxide cells both constants were a median 2% above those of a method in VASP, whose static constant erred by about 25% against measured oxides. That one was 1.6 to 1.8 times too high for five of nine films with much La or Zr, and only 0.4 to 0.6 of the four highest measured constants, those of Nb₂O₅, SrTa₂O₆, LaLuO₃ and a bismuth borate.", "electronic_dielectric_constant": 3.34, "static_dielectric_constant": 12.5, "mean_born_charges_e": {"Al": 2.75, "Hf": 4.6, "O": -2.07, "Y": 3.67}}, "run_times": ["r²SCAN+rVV10 relaxation, perturbation theory with a field and Allen–Feldman sums in our DFT code (100 atoms): 408 s on 16 vCPUs (AMD EPYC)."]}